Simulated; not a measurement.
{"formula": "SrO2", "space_group": "C2/c", "property": "band gap under pressure", "method": {"name": "r²SCAN, from cells of slightly less and more volume with the shape and atoms relaxed, at 0 K", "program": "dft", "known_error": "In our tests of r²SCAN on nine mostly stiff crystals without moments, the gap's dE/d ln V was on average 1.0 eV from the measured one and its dE/dP 7 meV per GPa, though a soft crystal's error per GPa can be many times that."}, "notes": ["The remaining notes are on the crystal's structure and ground state.", "The gap in r²SCAN is typically 20 to 30% too narrow, by our tests."], "caution": "Some of these results are doubtful; see the notes after them.", "values": {"gap_slope_with_pressure_meV_per_GPa": 43.8, "gap_slope_with_log_volume_eV": -2.67, "least_direct_gap_slope_with_log_volume_eV": null, "hydrostatic_bulk_modulus_GPa": 61.0}, "structure": {"cell": {"a": 7.241, "b": 3.811, "c": 7.443, "beta": 118.89}, "sites": [["Sr", "4e", 0, 0.1621, 0.25], ["O", "8f", 0.2347, 0.1639, 0.082]], "relaxed_in": "r²SCAN", "starting_structure": "a calculated one from the Open Quantum Materials Database"}, "ground_state": {"method": "r²SCAN", "program": "dft", "energy_above_hull_meV_per_atom": 6, "band_gap_eV": 3.59, "magnetic_order": "none"}, "notes_on_the_results": {"notes": ["With 2% less and more volume (steps of 0.02 in ln V), and the shape and atoms relaxed, the pressure changes by +1.17 and −1.27 GPa, which is a bulk modulus of 61.0 GPa. Each 1% of volume changes a by 0.00%, b by 0.58% and c by 0.19%, and the angles too.", "The r²SCAN gap changes by +55 meV when squeezed and by −51 meV when stretched, so dE/d ln V is −2.67 eV and dE/dP is 43.8 meV per GPa.", "The least direct gap changes by +61 meV when squeezed and by −101 meV when stretched. Those make no single slope. The squeezed side alone gives a dE/d ln V of −3.03 eV and the stretched side −5.03, and neither counts as a result.", "The remaining notes are on the crystal's structure and ground state.", "The crystal lies 6 meV per atom above another structure of this formula, one from OQMD in space group C2/c too but with its atoms arranged differently."]}, "run_times": {"this_property": ["r²SCAN relaxation in a fixed cell, 9 runs (6 atoms, 450 k-points): from 5 s (3 steps) to 13 s (4 steps) on 16 vCPUs (AMD EPYC), summing to 77 s.", "r²SCAN single point with band energies, 3 runs (6 atoms, 108 k-points): from 6 s (bands at 100 k-points) to 7 s (bands at 101 k-points) on 4 vCPUs (AMD EPYC), summing to 19 s.", "Together these used 22 vCPU-minutes."]}}